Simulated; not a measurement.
{"formula": "Li5NbO5", "space_group": "C2/c", "property": "lattice thermal conductivity", "of": {"temperature_K": 600}, "method": {"name": "the phonons' Boltzmann equation with three-phonon, four-phonon and isotope scattering, and wave-like tunnelling between branches, on forces from r²SCAN", "program": "The DFT code, phono3py 4.13 and FourPhonon 1.3, with our own scripts for the force constants", "known_error": "In our tests near 300 K, some in PBEsol, crystals that were too anharmonic for this method or had imaginary modes came out at 0.3 to 4 times the measured value."}, "notes": ["The crystal is taken as perfectly ordered, and any mixing of its elements on one kind of site, as in a solid solution, would usually lower the conductivity, and greatly if their masses differ widely.", "An element's sites are numbered in the order in which the structure lists them.", "Wavevectors q are in the reciprocal axes of the conventional cell.", "The remaining notes are on the crystal's structure and ground state.", "In a wide-gap oxide of Ti, V, Nb, Ta, Mo or W, the gap in r²SCAN is typically 0 to 15% below the measured edge of absorption, by our tests."], "caution": "Some of these results are doubtful; see the notes after them.", "structure": {"cell": {"a": 5.66, "b": 9.209, "c": 8.948, "beta": 104.25}, "sites": [["Li", "4e", 0, 0.1694, 0.25], ["Li", "8f", 0.1243, 0.3253, 0.0598], ["Li", "8f", 0.1583, 0.1138, 0.5422], ["Nb", "4e", 0, 0.5872, 0.25], ["O", "4e", 0, 0.3852, 0.25], ["O", "8f", 0.1584, 0.3306, 0.6064], ["O", "8f", 0.1863, 0.1123, 0.0878]], "relaxed_in": "r²SCAN", "starting_structure": "a calculated one from the Alexandria database"}, "values": {"conductivity_W_per_m_K": null}, "ground_state": {"method": "r²SCAN", "program": "dft", "energy_above_hull_meV_per_atom": 32, "magnetic_order": "none"}, "notes_on_the_results": {"notes": ["The conductivity isn't settled, since at 600 K the calculated widths of its phonons are on average 11.1% of their frequencies, and we trust this perturbation theory only up to 8%. Without four-phonon scattering, whose calculated rates are unsure once they are so high, the mean width would be 7.4%. The fitted force constants give no imaginary phonon.", "The solution itself came to 2.27 W/(m K), as a mean over directions. That and the figures below may be far off, and count as no values. In our tests, crystals that were too anharmonic mostly came out at 0.4 to 0.9 times their measured conductivities, but CuI at 4 times. The force constants were fitted to the forces in 70 randomly displaced supercells, with Born charges found by perturbation theory with r²SCAN.", "By direction, the solution came to 2.29 W/(m K) along a, 2.23 along b and 2.20 along c, and its principal values are 2.12, 2.23 and 2.45. The lowest lies 30° from c.", "The heat capacity is 3.70 MJ/(m³ K). In displacements as large as classical thermal motion's, the cubic forces are 25% of the harmonic ones. The strongest bonds set that figure, which says little of a loosely held atom. Over all the modes, most of which carry little heat, the phonons' widths are on average 11.1% of their frequencies, and would be 7.4% without four-phonon scattering. Four-phonon collisions make 17% of the scattering of those that carry the heat.", "Half of the heat is carried by phonons below 76 cm⁻¹, and nine tenths below 365, in a spectrum that reaches 843. Half is carried by free paths of over 5.9 nm, in modes that hold 0.58% of the heat capacity. Half is carried by phonons that are faster than 3.8 km/s, and half by those that live longer than 1.4 ps. These medians follow whichever modes still carry the heat, so more scattering can raise them.", "By frequency, in steps of 100 cm⁻¹ from zero, the shares of the heat are 62, 23, 3, 2, 2, 1 and 3%, with 2% above 700. By branch, counted from the lowest at each wavevector, the first 6 carry 19, 32, 17, 8, 5 and 2%, and the other 60 together 17%.", "These are the 8 modes with the largest shares of the heat on this mesh of 350 wavevectors, each with its number of equivalent wavevectors, its frequency, speed and lifetime, and their joint share: branch 2 at q = (0, 1/5, 0), ×2, 34 cm⁻¹, 4.6 km/s, 15 ps, 4.5%; branch 2 at q = (0, 0, 1/5), ×2, 31 cm⁻¹, 4.2 km/s, 14 ps, 3.6%; branch 2 at q = (1/7, 1/5, 0), ×4, 47 cm⁻¹, 4.2 km/s, 7.3 ps, 3.4%; branch 3 at q = (0, 0, 1/5), ×2, 50 cm⁻¹, 6.3 km/s, 4.9 ps, 2.8%; branch 1 at q = (0, 1/5, 0), ×2, 28 cm⁻¹, 3.8 km/s, 14 ps, 2.7%; branch 3 at q = (0, 1/5, 1/5), ×4, 74 cm⁻¹, 6.6 km/s, 1.8 ps, 1.9%; branch 2 at q = (1/7, 0, 0), ×2, 37 cm⁻¹, 4.3 km/s, 6.3 ps, 1.9%; branch 3 at q = (1/7, 0, −1/5), ×2, 67 cm⁻¹, 6.7 km/s, 2.5 ps, 1.7%. The modes nearest Γ also stand for the longer waves that the mesh misses, so their shares, and those of the lowest frequencies, depend on the mesh. The four-phonon rates are sampled at random, so the lifetime and share of a mode that is scattered mostly that way can be far off.", "It would be 13% higher without four-phonon scattering, the same with one isotope of each element, and the same by relaxation times, which treat every collision as resisting the flow. Tunnelling between modes gives 43% of it, or 0.99 W/(m K), which is left out of the shares of the heat above. Our own correction for the longest sound waves, which phono3py's mesh samples poorly, gives 9% of the conductivity. In grains of 100 nm, whose walls scatter every phonon, it is 2.10 W/(m K), or 93% as much. Of the heat in those grains, tunnelling aside, half is carried below 83 cm⁻¹ and nine tenths below 419, and the lowest three branches carry 64%. With the bulk crystal's tunnelling, the conductivity within such a grain is 2.17 W/(m K) along a, 2.03 along b and 2.06 along c. Tunnelling isn't calculated again for the mean values without four-phonon scattering, with one isotope of each element and in grains, but is held at 0.99 W/(m K).", "By the fitted force constants, the lowest optical mode at Γ is 83 cm⁻¹, with 63% of its kinetic energy on O (33% on O1 and 22% on O2) and 30% on Nb; and the lowest mode of the waves that double the cell, at q = (0, 0, 1/2), is 61 cm⁻¹, moving the atoms mostly along a, with 44% of its kinetic energy on Nb, 43% on O (15% on O1 and 14% on O2) and 13% on Li.", "At 600 K its phonons are strongly damped. Heat then also shifts their frequencies, which is left out, and can change the value by a third or more.", "A separate calculation of its harmonic spectrum, by frozen waves, found no imaginary mode at its own wavevectors.", "The remaining notes are on the crystal's structure and ground state.", "Another structure of this formula, one from the Materials Project in space group C2/m, lies 22 meV per atom below the crystal."]}, "run_times": {"this_property": ["Drawing of randomly displaced supercells: 3 s on 4 vCPUs (Intel Xeon).", "r²SCAN single point, 74 runs: from 7 s (66 atoms, 6 k-points) to 25 s (110 atoms, 6 k-points) on 16 vCPUs, summing to 16 min.", "r²SCAN DFPT permittivity and Born charges with their ground state (22 atoms, 45 k-points, further k-points of its own for the field's response): 11 s on 16 vCPUs (AMD EPYC).", "phono3py and FourPhonon, phonon Boltzmann transport with three-phonon scattering and randomly sampled four-phonon processes, after a fit of force constants to given forces (22 atoms, 350 three-phonon q-points): 8.0 min on 16 vCPUs (AMD EPYC).", "Together these used 6.4 vCPU-hours."]}}